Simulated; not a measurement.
{"title": "Br* + H* → HBr(g), at neighbouring atoms of two dimers in one row (Ge–Br and Ge–H) on Si(001)-2×1", "sort": "recombinative desorption", "process": "epitaxy on Si from the vapour, or its doping, pretreatment or contamination", "equation": "Br* + H* → HBr(g)", "surface": "Si(001)-2×1: rows of dimers, eight to a cell. It is clean but for the reacting site. The site is neighbouring atoms of two dimers in one row (Ge and Ge), of which the first bears Br and the second H. In the equation, * marks a group on the surface.", "series": [{"series": "recombinative desorption, as the reaction changes (crystal: Si; face: (001)-2×1; cover of the other sites: none; site: neighbouring atoms of two dimers in one row; site's atoms: Ge and Ge)", "what_changes": "the reaction", "here": "Br* + H* → HBr(g), at neighbouring atoms of two dimers in one row (Ge–Br and Ge–H)"}, {"series": "recombinative desorption, as the site's atoms change (reaction: Br* + H* → HBr(g); crystal: Si; face: (001)-2×1; cover of the other sites: none; site: neighbouring atoms of two dimers in one row)", "what_changes": "the site's atoms", "here": "at neighbouring atoms of two dimers in one row (Ge–Br and Ge–H)"}, {"series": "recombinative desorption, as the site changes (reaction: Br* + H* → HBr(g); crystal: Si; face: (001)-2×1; cover of the other sites: none; site's atoms: Ge and Ge)", "what_changes": "the site", "here": "at neighbouring atoms of two dimers in one row (Ge–Br and Ge–H)"}, {"series": "recombinative desorption, as the cover of the other sites changes (reaction: Br* + H* → HBr(g); crystal: Si; face: (001)-2×1; at neighbouring atoms of two dimers in one row (Ge–Br and Ge–H))", "what_changes": "the cover of the other sites", "here": "none"}], "method": {"slab": "The slab has 7 atomic layers, and was built at the bulk's r²SCAN+rVV10 lattice constants. Its lowest two layers are held, as is the underside's ending of H. The top's reconstruction and cover were chosen, and weren't tested against others. For this record DFT relaxed all but the 64 held atoms of the slab's 146 (Ge₂Si₁₁₀H₃₃Br), in a periodic cell of 15.37 by 15.37 Å at 90° (2.36 nm²) that is 25 Å high.", "dft": "Plane-wave PAW DFT in our DFT code, with a cutoff of 510 eV (around which the plane waves fade out), the single k-point (0.25, 0.25), Gaussian smearing of 0.02 eV and a dipole correction. Each gas is one molecule in a box, at the same cutoff. Structures were converged on r²SCAN+rVV10's own forces, to 0.03 eV/Å unless a doubt says otherwise, by our optimiser, in which a learned potential only chooses the next point. Each energy is then a single point with a search for lower electronic states, magnetic ones included. The values in HSE06-D3(BJ), rev-vdW-DF2 and RPBE are such single points on r²SCAN+rVV10's structures, and not those methods' own minima or saddles. RPBE has no dispersion term, so can put a state that dispersion binds, as it does a large adsorbed molecule, far too high.", "search": "Paths were searched with the potential PET-MAD (PET-MAD-S 1.6, learned from r²SCAN without spin), with D3(BJ) added. From 1 choice of reacting atoms it relaxed 240 poses with the bonds half made, tried to climb from 5 of them to saddles, and drove the bonds from 30 other starts, and found 30 paths, repeats included. One of the lowest paths was then tried in DFT. A path, or another reaction altogether, may exist.", "zero_point_terms": "They are harmonic, from the vibrations of 9 atoms at and around the reacting bonds, with all the others held. Each is for r²SCAN+rVV10's own states, and needn't suit a method whose value is between others."}, "known_errors": ["This sort of step missed our check against measurements. Against 6 measured barriers to the desorption of H₂ from Si, Ge and diamond, and of HCl and HBr from Ge, with zero-point terms added and the lowest of our mechanisms for each, r²SCAN+rVV10 was off by 0.33 eV on average (15% of their mean size), and too high in 4. On the same structures the error was 0.34 eV (15%) in HSE06-D3(BJ), 0.43 eV (19%) in rev-vdW-DF2, 0.49 eV (21%) in RPBE. Of 8 differences over 0.3 eV between those cases, r²SCAN+rVV10 had the right sign in 8, and was off by 0.63 eV (39%) on average. Most of the references rest on desorption peaks with an assumed prefactor, and are uncertain by about 15%. The largest misses, on diamond, are each for one mechanism. ", "In 94 random steps of this kind, a second search with two to four times the tries found a path more than 0.1 eV lower, or one with no barrier, in 6, where barriers averaged 1.0 eV. Six slower ones hadn't ended, and neither search can find a mechanism that wasn't among its routes.", "On our structures, mostly of non-metals, VASP's single points repeated 133 of r²SCAN+rVV10's barriers to 0.008 eV on average (1% of their mean size), and 159 reaction energies to 0.012 eV (1%). A finer k-mesh moved such values by under 0.01 eV on average (under 1%), and by 0.17 eV at most.", "Energies are electronic ones, extrapolated to no smearing, with no zero-point, thermal or entropy terms and no spin–orbit coupling. They hold for this slab and coverage, and the slab's size wasn't varied for this case."], "doubts": ["Some of these results are doubtful; see the notes after them."], "reacting_bonds": {"where_the_product's_search_began": "the two groups join and leave", "bonds_to_form": ["Br146–H145"], "bonds_to_break": ["Ge15–H145"], "bonds_free_to_break_or_stay": ["Ge11–Br146"]}, "outcome": "No path for this step was found, so the barrier is unknown. One search ended thus: “The path has a hump, beyond which no minimum was found.” The product is the lowest that a separate search with the potential found, relaxed by DFT.", "values": [{"quantity": "barrier", "definition": "No path was found.", "eV": null}, {"quantity": "reaction energy", "definition": "The energy of the products apart less that of the surface before the step. It's negative where the step releases energy. The surface after is the lowest of 4 relaxed forms.", "eV": {"r²SCAN+rVV10": 2.04, "HSE06-D3(BJ)": 2.0, "rev-vdW-DF2": 1.54, "RPBE": 1.18}, "agreement": "The slab's 3 methods with dispersion agree on the sign, and span 0.50 eV, or 25% of r²SCAN+rVV10's value. RPBE, without dispersion, has the same sign as r²SCAN+rVV10.", "zero_point_term_to_add_eV": {"r²SCAN+rVV10": -0.08}}], "notes": ["HSE06-D3(BJ)'s values are less sure, since the program warned of the surface before the step and the surface after the step (dispersion reference change)."], "states": {"about": "All of these are r²SCAN+rVV10's, unless a key names another method. An atom's number is its place in the cell, and a bonded neighbour is any atom within about 1.3 times the sum of the covalent radii, which at a saddle can be a mere contact. Energies count from the surface before the step, with any arriving gas far away. Stiff vibrations are the harmonic ones above 1300 cm⁻¹, of the atoms around the reacting bonds alone. Bader's charges are left out where their basins were doubtful, and on a slab with covalent bonds between like atoms, where their signs can mislead. Löwdin's are on another scale, and are too positive by the electrons that their orbitals miss, as their mean shows. Atoms' moments are Hirshfeld's. A slab's gap and edges are those of the whole thin slab at its k-points, surface states and underside included, so they aren't the material's own. Those points omit Γ, so they can overstate even the slab's gap, and serve only to compare states. Where a molecule has no bound empty level, its LUMO is a state of its box. The dipole is the whole cell's, and is positive where its positive end is on top.", "in_order": [{"state": "the surface before the step", "is": "a minimum", "energy_eV": 0.0, "lengths_Å": {"Br146–H145": 3.93, "Ge15–H145": 1.53, "Ge11–Br146": 2.34}, "stiff_vibrations_per_cm": [2089], "bonded_neighbours_Å": {"Ge11": "Br146 2.34, Si27 2.39, Si23 2.39, Si12 2.45", "Ge15": "H145 1.53, Si27 2.39, Si31 2.39, Si16 2.44", "H145": "Ge15 1.53", "Br146": "Ge11 2.34"}, "loewdin_charges_e": {"Ge11": 0.19, "Ge15": 0.06, "H145": 0.01, "Br146": -0.21, "mean of all atoms": 0.04}, "moments_muB": {"cell": 0.0, "Si16": -0.57, "Si12": 0.56}, "gap_eV": {"r²SCAN+rVV10": 0.6, "HSE06-D3(BJ)": 0.96}, "band_edges_from_the_vacuum_eV": {"r²SCAN+rVV10": {"highest_filled": -5.37, "lowest_empty": -4.77}, "HSE06-D3(BJ)": {"highest_filled": -5.53, "lowest_empty": -4.57}}, "dipole_e_Å": -0.41}, {"state": "the surface after the step", "is": "a minimum", "bonded_neighbours_Å": {"Ge11": "Si27 2.38, Si23 2.38, Si12 2.41", "Ge15": "Si16 2.45, Si27 2.46, Si31 2.46"}, "loewdin_charges_e": {"Ge11": 0.17, "Ge15": -0.16, "mean of all atoms": 0.04}, "gap_eV": {"r²SCAN+rVV10": 0.61, "HSE06-D3(BJ)": 0.99}, "band_edges_from_the_vacuum_eV": {"r²SCAN+rVV10": {"highest_filled": -5.33, "lowest_empty": -4.73}, "HSE06-D3(BJ)": {"highest_filled": -5.49, "lowest_empty": -4.51}}, "dipole_e_Å": -0.3}, {"state": "the leaving gas", "is": "a molecule of HBr", "lengths_Å": {"Br146–H145": 1.42}, "stiff_vibrations_per_cm": [2637], "bonded_neighbours_Å": {"H145": "Br146 1.42", "Br146": "H145 1.42"}, "loewdin_charges_e": {"H145": 0.22, "Br146": -0.14, "mean of all atoms": 0.04}, "homo_lumo_gap_eV": {"r²SCAN+rVV10": 6.8, "HSE06-D3(BJ)": 7.32}}]}, "structures": {"about": "Positions in Å of the reacting groups and the atoms that hold them, with the vacuum along +z. The slab is periodic in its plane, so two bonded atoms may be printed a cell apart. The minima and saddles are r²SCAN+rVV10's.", "the surface before the step": "Ge11 8.36 7.66 14.95; Si12 10.82 7.69 14.96; Ge15 8.42 11.54 15.04; Si16 10.86 11.56 14.94; Si23 7.79 5.64 13.79; Si27 7.77 9.64 13.75; Si31 7.78 13.45 13.75; H145 7.86 11.57 16.46; Br146 7.49 7.71 17.12", "the surface after the step": "Ge11 8.65 7.69 14.60; Si12 10.96 7.69 15.29; Ge15 8.27 11.55 15.41; Si16 10.57 11.53 14.56; Si23 7.79 5.62 13.79; Si27 7.78 9.75 13.80; Si31 7.78 13.35 13.81"}, "notes_on_the_results": {"doubts": ["A further relaxation, which began with an unpaired electron on each lone dangling bond, lowered the surface before the step by 0.12 eV in r²SCAN+rVV10, and the values use that form. The way to it wasn't calculated, and any other state with two such bonds may be too high by about as much."]}, "run_times": ["relaxations with the learned potential PET-MAD and D3(BJ) (146 atoms): 55 s on 8 vCPUs (Intel Xeon).", "r²SCAN+rVV10 relaxation in our DFT code, with the learned potential PET-MAD choosing the steps, 9 runs (144 to 148 atoms): 59 to 856 s each on 16 vCPUs (AMD EPYC, Intel Xeon).", "r²SCAN+rVV10 single point in our DFT code, with a search for lower electronic states, 9 runs (144 to 146 atoms): 131 to 1,095 s each on 16 vCPUs (AMD EPYC, Intel Xeon).", "search for the step's paths with the learned potential PET-MAD and D3(BJ), 2 runs (146 atoms): 693 to 3,278 s each on 16 vCPUs (AMD EPYC, Intel Xeon).", "r²SCAN+rVV10 search for saddles and their ends in our DFT code, with the learned potential PET-MAD choosing the steps, 2 runs (146 atoms): 4,541 to 6,120 s each on 16 vCPUs (AMD EPYC).", "search for the lowest product with the learned potential PET-MAD and D3(BJ) (146 atoms): 206 s on 16 vCPUs (AMD EPYC).", "r²SCAN+rVV10 relaxation of a molecule in our DFT code, with the learned potential PET-MAD choosing the steps (2 atoms): 27 s on 8 vCPUs (AMD EPYC).", "r²SCAN+rVV10 single point of a molecule in our DFT code, with a search for lower electronic states (2 atoms): 25 s on 8 vCPUs (AMD EPYC).", "rev-vdW-DF2 single point of a molecule in our DFT code, with a search for lower electronic states (2 atoms): 15 s on 8 vCPUs (AMD EPYC).", "RPBE single point of a molecule in our DFT code, with a search for lower electronic states (2 atoms): 11 s on 8 vCPUs (AMD EPYC).", "HSE06-D3(BJ) single point of a molecule in our DFT code, with a search for lower electronic states (2 atoms): 19 s on 8 vCPUs (AMD EPYC).", "rev-vdW-DF2 single point in our DFT code, with a search for lower electronic states, 2 runs (144 to 146 atoms): 98 to 165 s each on 16 vCPUs (AMD EPYC, Intel Xeon).", "RPBE single point in our DFT code, with a search for lower electronic states, 2 runs (144 to 146 atoms): 84 to 410 s each on 16 vCPUs (AMD EPYC, Intel Xeon).", "HSE06-D3(BJ) single point in our DFT code, with a search for lower electronic states (146 atoms): 2,069 s on 16 vCPUs (Intel Xeon).", "HSE06-D3(BJ) single point in our DFT code, with a search for lower electronic states (144 atoms): 23 s on one H200.", "r²SCAN+rVV10 force constants by finite differences in our DFT code, 2 runs (144 to 146 atoms): 404 to 6,696 s each on 16 vCPUs (AMD EPYC, Intel Xeon).", "r²SCAN+rVV10 force constants by finite differences in our DFT code (2 atoms): 31 s on 8 vCPUs (AMD EPYC)."]}